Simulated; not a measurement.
{"formula": "Ta2FeCoRh2Zn2", "space_group": "P-4m2", "property": "magnetic ground state among collinear orders", "method": {"name": "r²SCAN", "program": "dft", "known_error": "On metals of V to Ni other than oxides and halides in our tests, it told rightly whether a magnet has a net moment or is an antiferromagnet in 82 of 96, made strong magnets' net moments 14% too large on average, and gave moments to 13 of 22 that have no magnetic order. Its competing phases and elements may have used any of our builds. Put on one zero, their energies agreed within 0.13 meV per atom in nine of ten, but about one magnetic run in fifty ended in another state."}, "notes": ["The moments are spins alone, and a site's is that within a sphere whose radius is about 0.4 of its atom's shortest bond.", "A label such as Rh1 counts that element's sites, in the structure's order.", "The values with spin–orbit coupling rest on a further run, with no atom moved and the spins started along c. All the others leave it out.", "The polarisation is averaged over about 0.1 eV.", "Moments that are too large can reverse the polarisation's sign, as they do in iron.", "r²SCAN puts the magnetic metals Cr, Fe and Co too low in energy beside many of their compounds, so one that has been made can seem unstable, most of all where that element is among its competing phases.", "In our tests r²SCAN made most magnetic metals' net moments too large, a few by over half. A weak moment can be several times too large, and even a large one may not be real."], "caution": "Some of these results are doubtful; see the notes after them.", "values": {"magnetic_order": "ferrimagnetic", "kind_of_order_is_decided_in_this_method": true, "net_moment_μB_per_formula_unit": 0.24, "magnetisation_T": 0.025, "site_moments_μB": {"Ta": 0.1, "Fe": -1.65, "Co": 1.42, "Rh1": -0.09, "Rh2": 0.21}, "spin_polarisation_at_fermi_level_percent": 4, "with_spin_orbit": {"sizes_of_spin_moments_μB": {"Fe": 1.66, "Co": 1.42, "Rh": {"from": 0.08, "to": 0.21}}, "net_spin_moment_μB_per_formula_unit": 0.22}, "without_it_on_the_same_k_points": {"sizes_of_spin_moments_μB": {"Fe": 1.66, "Co": 1.42, "Rh": {"from": 0.09, "to": 0.21}}, "net_spin_moment_μB_per_formula_unit": 0.24}, "list_of_orders": [{"order": "the ground state's order (spins opposed in none of the Fe–Fe pairs at 4.27 Å, none of the Co–Co pairs at 4.27 Å, all of the Co–Fe pairs at 4.28 Å and none of the Fe–Fe pairs at 6.07 Å)", "energy_meV_per_magnetic_atom": 0}, {"order": "spins opposed in all of the Fe–Fe pairs at 4.27 Å, all of the Co–Co pairs at 4.27 Å, half of the Co–Fe pairs at 4.28 Å and none of the Fe–Fe pairs at 6.07 Å", "energy_meV_per_magnetic_atom": 7.9}, {"order": "spins opposed in all of the Fe–Fe pairs at 4.27 Å, all of the Co–Co pairs at 4.27 Å, half of the Co–Fe pairs at 4.28 Å and all of the Fe–Fe pairs at 6.07 Å", "energy_meV_per_magnetic_atom": 34}]}, "structure": {"cell": {"a": 4.271, "c": 6.07}, "sites": [["Ta", "2g", 0, 0.5, 0.2483], ["Fe", "1a", 0, 0, 0], ["Co", "1c", 0.5, 0.5, 0.5], ["Rh", "1b", 0.5, 0.5, 0], ["Rh", "1d", 0, 0, 0.5], ["Zn", "2g", 0, 0.5, 0.749]], "relaxed_in": "r²SCAN", "starting_structure": "a calculated one from the Open Quantum Materials Database"}, "ground_state": {"method": "r²SCAN", "program": "dft", "energy_above_hull_meV_per_atom": 67}, "notes_on_the_results": {"notes": ["By their coarse meshes of k-points, the list's energies can be several meV off.", "Spins are opposed in all of the Co–Fe pairs at 4.28 Å and in none of the Co–Co pairs at 6.04 Å.", "This is the lowest state found from 15 collinear starts. The list's distances and energies, per Fe or Co atom, are from rougher runs with fewer k-points, on the structure relaxed from parallel spins. Some spins of a parallel start turned over by themselves, so there is no relaxed parallel state to compare with. The list leaves out further states, from +62 up."]}}